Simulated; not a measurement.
{"formula": "ZrAgAl", "space_group": "Cmcm", "property": "electric field gradients and quadrupole couplings", "method": {"name": "r²SCAN", "program": "dft", "known_error": "In our tests on 74 crystals, 83 quadrupole couplings of various elements lay typically 10% from the measured ones, and within 25% four times in five, though small ones can be far off."}, "notes": ["The gradients are for atoms at rest. Vzz is the tensor's principal value of largest size. A coupling is the size of eQVzz/h, for the isotope's tabulated quadrupole moment Q (Stone, IAEA, INDC(NDS)-0833, 2021)."], "caution": "Some of these results are doubtful; see the notes after them.", "structure": {"cell": {"a": 3.153, "b": 16.118, "c": 4.35}, "sites": [["Zr", "4c", 0, 0.1111, 0.25], ["Ag", "4c", 0, 0.2904, 0.25], ["Al", "4c", 0, 0.4562, 0.25]], "relaxed_in": "r²SCAN", "starting_structure": "a calculated one from the Alexandria database"}, "values": {"sites": {"Zr": {"Vzz_1e21_V_per_m2": -8.86, "asymmetry": 0.08, "isotope": "91Zr", "quadrupole_coupling_size_MHz": 37.7, "highest_NQR_line_MHz": 11.3}, "Ag": {"Vzz_1e21_V_per_m2": -3.97, "asymmetry": 0.77}, "Al": {"Vzz_1e21_V_per_m2": 1.76, "asymmetry": 0.12, "Vzz_axis": "along a", "isotope": "27Al", "quadrupole_coupling_size_MHz": 6.24, "highest_NQR_line_MHz": 1.87}}}, "ground_state": {"method": "r²SCAN", "program": "dft", "energy_above_hull_meV_per_atom": 61, "magnetic_order": "none"}, "notes_on_the_results": {"notes": ["By Löwdin's projections, Al's p orbital along the axis of Vzz holds 0.76 electrons, and the two across it 0.85 each on average. These counts move charge from anions to cations, so they compare only between sites with like neighbours, and to about 0.03 electron. In our tests an imbalance of under 0.2 electron followed the gradient poorly.", "At Zr and Ag, a coarser mesh of k-points may change the gradient by up to a quarter, or by 0.04 × 10²¹ V/m² where it is small.", "The remaining notes are on the crystal's structure and ground state.", "Another structure of this formula, one built by analogy with a form of ZrCuAl, in space group Imma, lies 30 meV per atom below the crystal."]}, "run_times": {"this_property": ["r²SCAN single point with electric field gradients (6 atoms, 3,600 k-points): 23 s on 16 vCPUs (Intel Xeon).", "r²SCAN single point with electric field gradients (6 atoms, 1,600 k-points): 13 s on 4 vCPUs (AMD EPYC).", "r²SCAN single point (6 atoms, 972 k-points): 27 s on 4 vCPUs (Intel Xeon).", "Together these used 8.8 vCPU-minutes."]}}